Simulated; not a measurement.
{"formula": "SnO2", "crystal": "SnO2", "space_group": "P4_2/mnm", "property": "how much a point defect lowers the lattice thermal conductivity", "of": {"defect": "Zr on Sn's site", "site": "2a (0, 0, 0)", "charge": 0, "unpaired_electrons": 0, "guest's_distance_from_that_site_in_r²SCAN_Å": 0.0, "masses_amu": {"Zr": 91.2, "Sn": 118.7}, "1e20_per_cm3_as_percent_of_the_atoms": 0.12}, "series": ["Defects on Sn's site in SnO2, at a charge of 0, as scatterers of heat", "Zr on Sn's site in SnO2, at each charge, as a scatterer of heat", "Zr on Sn's site in different crystals, at a charge of 0, as a scatterer of heat"], "method": {"programs": "VASP 6.6.1 for the forces, phono3py 4.13 for three-phonon scattering and the Boltzmann equation, FourPhonon 1.3 for four-phonon scattering, and our own scripts for the sum over the three lowest branches, isotope scattering (by Tamura's formula), relaxations, force constants and T-matrix", "steps": ["The defect's spin and starting structure were taken from a separate search of ours in VASP, among several structures.", "It was relaxed in r²SCAN in supercells of 72 and 192 sites, and from r²SCAN's structure in HSE06 and in PBEsol in 72, each at that method's own lattice constants. Its distances and stretching constants are given for the large supercell in r²SCAN, and for the small one in the other two.", "In each of those, force constants were calculated for the guest and its first neighbours, and for any far-moved or spin-bearing atoms and their neighbours, by moves of ±0.02 Å, with symmetry used for equivalent atoms. In r²SCAN's small supercell that was done for the nearest 9 atoms, out to about the second neighbours, and every method takes the outer ones' part from there. HSE06 and PBEsol take the change from the small supercell to the large one from r²SCAN. Further out, to about 9 Å, the change in the force constants comes from the defect's strain and the pure crystal's third-order constants.", "Each phonon's rate of scattering is the T-matrix's, which holds to all orders for one defect in an endless crystal (after Mingo and others, 2010). It's averaged over the defect's orientations, multiplied by the concentration, and added to the phonon's other rates. A rate that is given for a frequency is a weighted mean over the phonons within about 12% of it, each scaled to it as the fourth power (or within about 20% and as the square, for the pure crystal's). So near a sharp resonance it can be far from the rate at that very frequency. Mass and bonds interfere, so their separate parts don't add up to the whole. A resonance here is a frequency at which one scattering channel's phase shift rises through an odd multiple of π/2, where that channel scatters as strongly as it can. It may be sharp or very broad, and is counted only if the shift goes on by at least 0.1π before it falls back. The shifts are found with the crystal's spectrum smoothed over about 0.2% of its highest frequency, so a resonance that needs a sharper feature of that spectrum, such as a flat band's edge, isn't counted. In 200 tests on coarser grids of frequencies and wavevectors, 96% gave the same result within 3%. In the others the lowest resonance moved by up to 60%, or was found on only one grid.", "The pure crystal was relaxed in each method, at 0 K and with no thermal expansion. HSE06's was relaxed in r²SCAN with the hybrid's change in the forces and stress added, as found in a supercell of 72 atoms.", "Its harmonic force constants come from moving each atom by ±0.02 Å, in r²SCAN in a supercell of 192 atoms. HSE06's and PBEsol's are those, plus the method's own difference from r²SCAN in 72 atoms. Each supercell has one k-point, away from Γ, and a cutoff of 420 eV. The dipoles' long-range part has VASP's Born charges in PBEsol, and the electronic permittivity in r²SCAN from our DFT code. It's multiplied by 1.06 in HSE06 and 0.89 in PBEsol, as fitted to their distant force constants.", "Its third- and fourth-order constants were fitted to the forces in small, randomly shaken supercells, in r²SCAN and in PBEsol. HSE06 has no fit of its own. It takes r²SCAN's, with the third order multiplied by 1.00, the ratio of the two methods' cubic forces in one shaken supercell.", "The conductivity is the lattice's alone, with three-phonon, four-phonon and natural isotope scattering, and is a mean over directions unless one is named. Relaxation times were summed over a mesh of 7,225 wavevectors, except in the three lowest branches, which our own script summed over 6,000 distinct ones that crowd towards Γ. There the three- and four-phonon rates are interpolated, with the three-phonon ones near Γ calculated on meshes two and four times as fine. For longer waves than were calculated, both are taken to fall as the square of the frequency. What the full solution of the Boltzmann equation adds to the relaxation times' result was taken from a mesh of 1,053 wavevectors, and the tunnelling between branches was added."], "known_error": "This method missed our pass mark against measurements at 300 K. For 11 impurities that give few free carriers, r²SCAN's added thermal resistivity is typically off by a factor of 1.6, either way, where the mark was 1.5. The worst three are off by 2.5 to 3, and the conductivity itself typically by 22%. Of 21 pairs of their samples that differ clearly, 15 are in the right order. A twelfth impurity gave no result. No oxide is in that check. The change in the force constants is cut off beyond the nearest atoms, in every method alike. Against r²SCAN's own forces for a frozen sound wave, on ten dopants, that put the bonds' part of the scattering off by about 10% in the middle of the acoustic band, and by a typical factor of 1.5 (2.7 at worst) at the lowest frequencies tested, either way. Against published calculations of 12 defects, r²SCAN's added resistivity is within 40% for nine. For three shallow dopants it's about two to four times smaller than theirs, which we haven't explained."}, "results": {"r²SCAN": {"mean_conductivity_at_300_K_W_per_m_K": {"pure": 47.4, "1e17 per cm³": 47.4, "1e18 per cm³": 47.4, "1e19 per cm³": 46.9, "1e20 per cm³": 44.0, "1e21 per cm³": 32.6}, "defects_per_cm3_that_lower_it_by": {"a tenth": 1.6e+20, "half": "over 1e21"}, "with_1e20_defects_per_cm3": {"fall_at_300_K_percent": 7.2, "added_thermal_resistivity_at_300_K_m_K_per_kW": 1.6, "conductivity_at_300_K_with_part_of_the_scattering_W_per_m_K": {"the change of mass alone": 46.2, "the change of the bonds alone": 42.7}, "other_conductivities_W_per_m_K": {"across c, at 300 K": {"pure": 41.5, "with_defects": 38.6}, "along c, at 300 K": {"pure": 59.2, "with_defects": 54.7}, "at 200 K": {"pure": 80.8, "with_defects": 72.0}, "at 400 K": {"pure": 33.2, "with_defects": 31.4}, "at 600 K": {"pure": 20.8, "with_defects": 20.0}, "with boundaries that limit free paths to 20 nm, at 300 K": {"pure": 12.1, "with_defects": 11.6}, "with boundaries that limit free paths to 100 nm, at 300 K": {"pure": 23.9, "with_defects": 22.2}, "with boundaries that limit free paths to 1000 nm, at 300 K": {"pure": 37.8, "with_defects": 34.7}}, "below_which_half_of_the_heat_is_carried_by_relaxation_times_at_300_K": {"frequency_THz": {"pure": 3.1}, "free_path_nm": {"pure": 80}}, "mean_scattering_rates_of_phonons_at_300_K_per_ns": {"1.5 THz": {"by_the_defects": 0.2, "by_their_mass_alone": 0.044, "by_their_bonds_alone": 0.25, "in_the_pure_crystal": 15}, "2 THz": {"by_the_defects": 0.87, "by_their_mass_alone": 0.16, "by_their_bonds_alone": 2.3, "in_the_pure_crystal": 26}, "3 THz": {"by_the_defects": 40, "by_their_mass_alone": 1.3, "by_their_bonds_alone": 36, "in_the_pure_crystal": 52}, "4 THz": {"by_the_defects": 17, "by_their_mass_alone": 7.7, "by_their_bonds_alone": 24, "in_the_pure_crystal": 90}, "6 THz": {"by_the_defects": 13, "by_their_mass_alone": 11, "by_their_bonds_alone": 11, "in_the_pure_crystal": 170}, "8 THz": {"by_the_defects": 22, "by_their_mass_alone": 6.8, "by_their_bonds_alone": 21, "in_the_pure_crystal": 230}}}, "lowest_resonance": {"frequency_THz": 2.9}, "the_guest's_neighbours": [{"to": "6 O", "distance_Å": 2.09, "stretching_constant_eV_per_Å2": 6.0}], "Sn's_neighbours_in_the_pure_crystal": [{"to": "6 O", "distance_Å": 2.07, "stretching_constant_eV_per_Å2": 7.8}], "principal_stiffnesses_against_moving_that_atom_alone_eV_per_Å2": {"Zr": [14.9, 21.5, 27.7], "Sn in the pure crystal": [20.3, 25.1, 33.6]}}, "HSE06": {"mean_conductivity_at_300_K_W_per_m_K": {"pure": 47.9, "1e17 per cm³": 47.9, "1e18 per cm³": 47.9, "1e19 per cm³": 47.5, "1e20 per cm³": 44.9, "1e21 per cm³": 33.7}, "defects_per_cm3_that_lower_it_by": {"a tenth": 1.8e+20, "half": "over 1e21"}, "with_1e20_defects_per_cm3": {"fall_at_300_K_percent": 6.4, "added_thermal_resistivity_at_300_K_m_K_per_kW": 1.4, "conductivity_at_300_K_with_part_of_the_scattering_W_per_m_K": {"the change of mass alone": 46.8, "the change of the bonds alone": 43.7}, "other_conductivities_W_per_m_K": {"across c, at 300 K": {"pure": 41.7, "with_defects": 39.2}, "along c, at 300 K": {"pure": 60.4, "with_defects": 56.2}, "at 200 K": {"pure": 82.1, "with_defects": 73.9}, "at 400 K": {"pure": 33.6, "with_defects": 32.1}, "at 600 K": {"pure": 21.0, "with_defects": 20.4}, "with boundaries that limit free paths to 20 nm, at 300 K": {"pure": 12.4, "with_defects": 11.8}, "with boundaries that limit free paths to 100 nm, at 300 K": {"pure": 24.1, "with_defects": 22.5}, "with boundaries that limit free paths to 1000 nm, at 300 K": {"pure": 38.1, "with_defects": 35.3}}, "below_which_half_of_the_heat_is_carried_by_relaxation_times_at_300_K": {"frequency_THz": {"pure": 3.1}, "free_path_nm": {"pure": 83}}, "mean_scattering_rates_of_phonons_at_300_K_per_ns": {"1.5 THz": {"by_the_defects": 0.18, "by_their_mass_alone": 0.043, "by_their_bonds_alone": 0.2, "in_the_pure_crystal": 14}, "2 THz": {"by_the_defects": 0.63, "by_their_mass_alone": 0.16, "by_their_bonds_alone": 1.3, "in_the_pure_crystal": 25}, "3 THz": {"by_the_defects": 36, "by_their_mass_alone": 1.2, "by_their_bonds_alone": 45, "in_the_pure_crystal": 51}, "4 THz": {"by_the_defects": 17, "by_their_mass_alone": 7.7, "by_their_bonds_alone": 24, "in_the_pure_crystal": 90}, "6 THz": {"by_the_defects": 13, "by_their_mass_alone": 11, "by_their_bonds_alone": 9.9, "in_the_pure_crystal": 170}, "8 THz": {"by_the_defects": 20, "by_their_mass_alone": 6.3, "by_their_bonds_alone": 19, "in_the_pure_crystal": 220}}}, "lowest_resonance": {"frequency_THz": 3.1}, "the_guest's_neighbours": [{"to": "2 O", "distance_Å": 2.09, "stretching_constant_eV_per_Å2": 5.4}, {"to": "4 O", "distance_Å": 2.09, "stretching_constant_eV_per_Å2": 6.0}], "Sn's_neighbours_in_the_pure_crystal": [{"to": "6 O", "distance_Å": 2.06, "stretching_constant_eV_per_Å2": 7.6}], "principal_stiffnesses_against_moving_that_atom_alone_eV_per_Å2": {"Zr": [15.5, 21.5, 28.3], "Sn in the pure crystal": [20.4, 24.5, 33.9]}}, "PBEsol": {"mean_conductivity_at_300_K_W_per_m_K": {"pure": 38.6, "1e17 per cm³": 38.6, "1e18 per cm³": 38.6, "1e19 per cm³": 38.2, "1e20 per cm³": 35.8, "1e21 per cm³": 26.3}, "defects_per_cm3_that_lower_it_by": {"a tenth": 1.5e+20, "half": "over 1e21"}, "with_1e20_defects_per_cm3": {"fall_at_300_K_percent": 7.4, "added_thermal_resistivity_at_300_K_m_K_per_kW": 2.1, "conductivity_at_300_K_with_part_of_the_scattering_W_per_m_K": {"the change of mass alone": 37.7, "the change of the bonds alone": 35.0}, "other_conductivities_W_per_m_K": {"across c, at 300 K": {"pure": 33.7, "with_defects": 31.4}, "along c, at 300 K": {"pure": 48.3, "with_defects": 44.6}, "at 200 K": {"pure": 65.4, "with_defects": 58.1}, "at 400 K": {"pure": 27.1, "with_defects": 25.6}, "at 600 K": {"pure": 16.9, "with_defects": 16.3}, "with boundaries that limit free paths to 20 nm, at 300 K": {"pure": 10.9, "with_defects": 10.4}, "with boundaries that limit free paths to 100 nm, at 300 K": {"pure": 20.7, "with_defects": 19.1}, "with boundaries that limit free paths to 1000 nm, at 300 K": {"pure": 31.4, "with_defects": 28.8}}, "below_which_half_of_the_heat_is_carried_by_relaxation_times_at_300_K": {"frequency_THz": {"pure": 3.0}, "free_path_nm": {"pure": 68}}, "mean_scattering_rates_of_phonons_at_300_K_per_ns": {"1.5 THz": {"by_the_defects": 0.24, "by_their_mass_alone": 0.053, "by_their_bonds_alone": 0.36, "in_the_pure_crystal": 19}, "2 THz": {"by_the_defects": 2.7, "by_their_mass_alone": 0.2, "by_their_bonds_alone": 14, "in_the_pure_crystal": 33}, "3 THz": {"by_the_defects": 26, "by_their_mass_alone": 2.2, "by_their_bonds_alone": 28, "in_the_pure_crystal": 65}, "4 THz": {"by_the_defects": 10, "by_their_mass_alone": 6.8, "by_their_bonds_alone": 16, "in_the_pure_crystal": 110}, "6 THz": {"by_the_defects": 12, "by_their_mass_alone": 6.0, "by_their_bonds_alone": 11, "in_the_pure_crystal": 170}, "8 THz": {"by_the_defects": 25, "by_their_mass_alone": 9.1, "by_their_bonds_alone": 20, "in_the_pure_crystal": 310}}}, "lowest_resonance": {"frequency_THz": 2.5}, "the_guest's_neighbours": [{"to": "2 O", "distance_Å": 2.09, "stretching_constant_eV_per_Å2": 5.4}, {"to": "4 O", "distance_Å": 2.09, "stretching_constant_eV_per_Å2": 6.0}], "Sn's_neighbours_in_the_pure_crystal": [{"to": "6 O", "distance_Å": 2.07, "stretching_constant_eV_per_Å2": 7.3}], "principal_stiffnesses_against_moving_that_atom_alone_eV_per_Å2": {"Zr": [14.0, 20.2, 26.2], "Sn in the pure crystal": [18.6, 22.7, 31.2]}}}, "agreement": "At 300 K, 1e20 of these defects per cm³ lower the mean conductivity by 7.2% in r²SCAN, 6.4% in HSE06 and 7.4% in PBEsol. So the methods roughly agree on the added resistivity, whose largest value is 1.43 times the smallest. Beside that of the Sn that it replaces, the guest's mean stiffness is 19% lower in r²SCAN, 17% lower in HSE06 and 17% lower in PBEsol. In every method the change of the bonds alone scatters more than that of mass. The lowest resonance is at 2.9 THz in r²SCAN, 3.1 THz in HSE06 and 2.5 THz in PBEsol.", "structure": {"host": {"cell_in_Å": {"r²SCAN": {"a": 4.765, "c": 3.207}, "HSE06": {"a": 4.756, "c": 3.194}, "PBEsol": {"a": 4.772, "c": 3.216}}, "sites_in_r²SCAN": [["Sn", "2a", 0.0, 0.0, 0.0], ["O", "4f", 0.3058, 0.3058, 0.0]], "starting_structure": "a measured one from the Crystallography Open Database"}, "the_guest's_place_in_r²SCAN_as_fractions_of_the_cell": [0.0, 0.0, 0.0], "nearby_atoms_in_r²SCAN_in_Å_from_the_guest_with_x_along_a_and_y_in_the_plane_of_a_and_b": [["Zr", 0.0, 0.0, 0.0], ["O", 1.48, 1.48, 0.0], ["O", -1.48, -1.48, 0.0], ["O", 0.93, -0.93, 1.63], ["O", -0.93, 0.93, 1.63], ["O", 0.93, -0.93, -1.63], ["O", -0.93, 0.93, -1.63], ["Sn", 0.0, 0.0, 3.22], ["Sn", 0.0, 0.0, -3.22]]}, "notes": {"on all the methods": ["These values are for this defect alone, spread at random, with no clusters or precipitates. The higher concentrations may be far more than the crystal can dissolve.", "Spin–orbit coupling is left out.", "In r²SCAN, the added resistivity at 1e20 per cm³ changes by 1.8% without the finest mesh of wavevectors, by relaxation times, and by 6.2% if the second neighbours' own force constants come from the strain alone.", "The pure crystal's own force constants and scattering rates were calculated once beforehand, in 563 core-hours, which the runs below leave out."]}, "run_times": ["r²SCAN relaxation in VASP (72 atoms): 335 s on 16 vCPUs (AMD EPYC).", "r²SCAN force constants in VASP (72 atoms): 1,299 s on 16 vCPUs (AMD EPYC).", "the change in the force constants, and the supercell's stability, 4 runs: 1 to 3 s each on 4 vCPUs (AMD EPYC, Intel Xeon).", "r²SCAN relaxation in VASP (192 atoms): 1,704 s on 32 vCPUs (Intel Xeon).", "r²SCAN force constants in VASP, 3 runs (192 atoms): 3,221 to 5,107 s each on 32 vCPUs (AMD EPYC, Intel Xeon).", "the T-matrix, and the Boltzmann equation in phono3py, 3 runs: 256 to 321 s each on 16 vCPUs (AMD EPYC).", "the scattering's phase shifts, for any resonances, 3 runs: 77 to 110 s each on 16 vCPUs (AMD EPYC).", "HSE06 relaxation in VASP (72 atoms): 673 s on 32 vCPUs (AMD EPYC).", "HSE06 force constants in VASP, 3 runs (72 atoms): 1,481 to 1,813 s each on 32 vCPUs (AMD EPYC).", "PBEsol relaxation in VASP (72 atoms): 220 s on 16 vCPUs (AMD EPYC).", "PBEsol force constants in VASP (72 atoms): 1,017 s on 16 vCPUs (AMD EPYC)."]}